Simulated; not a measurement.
{"material": "amorphous SiO₂/largely crystalline HfO₂ with an oxide layer of 50% In and 50% Th", "family": "dipole layers between amorphous silica and largely crystalline hafnia", "design": {"dopant": "Th", "codopant": "In", "share": 50}, "added_cations_1e14_per_cm2": {"In": 3.63, "Th": 3.63}, "method": "Learned potentials made this structure. NEP89 quenched the two films, and PET-MAD relaxed them, and then, with every mass set to 25 u, melted the middle of the stack at 5000 K, held it at 3200 K for 4.5 ps, cooled it to 1400 K in 9 ps and then to 100 K, and relaxed it. r²SCAN at 500 eV (PAW, Γ point, dipole correction) then relaxed it for up to 12 steps, towards 0.12 eV/Å. Atoms tagged 0 stayed where the potentials put them, and those tagged 2 moved as one body. The undoped stacks' and crystalline oxides' values were calculated beforehand in the DFT code, with the same PAW files. A threshold shift is the vacuum step of a blank, which is the same stack with a layer of HfO₂, less this stack's.", "check_against_measurements": "This method missed its check: for six elements, differences between mean shifts were 0.32 V off, where 0.25 was allowed and predicting no change gives 0.44. That supports a large change's direction, and not its size. The other quantities are unchecked. No measured shift was compared for In. No measured shift was compared for Th.", "limits": "There is no silicon channel, gate metal or fixed charge, and the layer was put at the interface by hand. The potentials have no explicit long-range electrostatics. PET-MAD's energies favour large dipoles more than r²SCAN's do, so it probably exaggerates differences between layers. The slab's free faces can set its gap. The melt's height is fixed by an assumed volume for each oxide, which the added thickness mostly repeats.", "note": "This is one small glass. Its step scatters from glass to glass by 0.6 to 1.2 V, depending on the layer, so only the mean of many is a prediction. A state's shares are as the DFT code divides it among the atoms, and another division would give other shares.", "zero_of_the_shifts": "The blank only adds HfO₂ to HfO₂, which should shift nothing, yet its vacuum step lies 0.26 ± 0.05 V from that of the stack with no layer, for an unknown cause. So the zero of these shifts is unsure by about that much, and those from the blank were mostly more negative than the measured ones. This layer's mean shift is negative from the blank and positive from the stack with no layer, so the calculation doesn't show which way it moves a threshold.", "threshold_shift_of_all_cells_V": {"mean": -0.2, "standard_error": 0.065, "cells": 126, "mean_from_the_stack_with_no_layer": 0.063}, "r2SCAN": {"vacuum_step_hafnia_less_silica_eV": -0.901, "slab_gap_eV": 3.507, "highest_filled_state_shares": {"O": 0.95, "Si": 0.0, "Hf": 0.05, "In": 0.0, "Th": 0.0}, "lowest_empty_state_shares": {"O": 0.57, "Si": 0.03, "Hf": 0.06, "In": 0.28, "Th": 0.07}, "threshold_shift_V": -0.687, "largest_force_left_eV_per_angstrom": 0.854, "dopants": {"In": {"effective_coordination_number": 4.78, "oxygen_bond_angstrom": 2.123, "share_of_its_oxygens_on_Si": 0.31, "share_of_its_oxygens_on_Hf": 0.5}, "Th": {"effective_coordination_number": 5.88, "oxygen_bond_angstrom": 2.361, "share_of_its_oxygens_on_Si": 0.15, "share_of_its_oxygens_on_Hf": 0.65}}, "Si_O_Si_bridges": 42, "oxygens_on_one_Si": 11, "O_O_bonds": 0}, "structure_from_the_learned_potentials": {"cell_angstrom": [10.5, 10.5, 29.0], "elements": "O Si O O Si O O O O O O O Si Si O O Si Si O O Si O O O O O O Si Si O Si Si O Si Si Si O Si O O O Si Si O O O O O Si Si O O Si Si O O O O O O Si O O O O Si O O O O Si O O O O Hf O O Hf O O O O O O O Hf O O O O O O Hf O O O O Hf O O O Hf Hf O O Hf Hf O O O O O O O O Hf O Hf O Hf Hf O Hf O Hf O Hf O Hf Hf O Hf O O Hf O Hf Hf O O Hf O Hf O O O In O O O Th O O In O In O Th O O O Th In O Th", "tags": "1110101000100111000001001001111110110001010111110001001000010100101100101222221122111122212121221122121111222111111212221222212121112121222112111111111111111111111111", "positions_angstrom": [[5.388, 4.465, 9.775], [2.052, 6.543, 10.976], [1.246, 3.654, 11.947], [10.174, 3.996, 5.087], [5.029, 1.988, 11.424], [6.128, 1.006, 5.565], [5.493, 1.599, 9.931], [4.032, 7.667, 8.188], [0.287, 7.834, 7.403], [8.171, 8.088, 7.753], [6.864, 6.188, 17.577], [9.475, 1.37, 5.478], [5.433, 10.312, 6.459], [3.982, 4.7, 9.26], [9.798, 8.577, 9.746], [8.632, 10.031, 11.585], [9.619, 8.668, 8.153], [2.504, 10.096, 6.721], [2.319, 4.42, 5.466], [2.261, 8.677, 5.919], [0.765, 8.012, 5.859], [6.901, 7.048, 9.808], [1.303, 0.606, 6.348], [10.314, 9.224, 5.248], [8.487, 7.498, 11.854], [5.412, 8.695, 6.142], [7.575, 3.194, 5.389], [2.596, 3.114, 12.671], [4.831, 9.549, 11.817], [3.411, 2.276, 11.512], [6.93, 7.301, 11.4], [8.722, 1.053, 11.01], [10.295, 4.016, 9.625], [4.936, 7.294, 6.884], [8.446, 3.31, 12.97], [0.085, 4.46, 11.146], [6.409, 2.52, 7.691], [6.594, 1.3, 8.753], [6.242, 6.45, 7.331], [9.231, 4.335, 12.004], [8.523, 5.543, 8.311], [9.529, 8.67, 11.349], [10.264, 0.127, 6.132], [8.017, 1.16, 9.537], [0.526, 6.016, 11.093], [2.118, 7.788, 9.951], [6.122, 6.19, 12.222], [6.17, 8.688, 11.767], [9.132, 2.937, 5.796], [0.816, 5.0, 5.719], [6.099, 10.469, 7.942], [2.846, 5.33, 10.176], [6.217, 2.586, 6.066], [9.75, 4.507, 8.185], [2.622, 6.903, 12.425], [9.269, 3.171, 7.4], [0.504, 5.069, 7.317], [4.152, 6.164, 6.008], [0.719, 6.55, 5.155], [4.08, 9.402, 10.397], [3.755, 4.588, 6.238], [7.946, 2.028, 12.085], [2.544, 9.824, 8.313], [3.454, 4.271, 7.802], [0.388, 8.674, 12.204], [7.463, 6.754, 8.324], [2.036, 2.042, 13.829], [5.31, 0.573, 12.266], [3.888, 0.28, 6.318], [4.923, 3.544, 5.74], [3.224, 8.675, 9.213], [9.679, 10.195, 7.595], [1.506, 4.702, 19.603], [2.722, 2.365, 21.893], [10.496, 2.357, 22.088], [4.126, 7.607, 22.383], [2.754, 0.608, 23.844], [8.006, 0.609, 23.844], [10.467, 3.879, 18.784], [9.192, 6.797, 15.696], [10.49, 5.854, 22.092], [8.0, 4.108, 23.858], [1.0, 2.138, 19.393], [3.995, 4.062, 20.135], [3.221, 2.626, 17.759], [4.634, 1.91, 15.534], [9.373, 4.104, 22.383], [2.75, 4.106, 23.853], [0.315, 0.602, 23.902], [0.326, 1.411, 16.564], [2.713, 5.851, 21.896], [6.136, 2.047, 18.499], [7.963, 5.851, 21.898], [7.754, 6.07, 19.559], [7.973, 2.367, 21.897], [10.497, 9.352, 22.084], [6.782, 4.267, 19.524], [3.994, 7.654, 20.28], [1.464, 2.356, 23.475], [8.003, 7.605, 23.848], [4.221, 5.855, 17.962], [5.561, 7.611, 23.913], [5.039, 9.355, 19.714], [5.223, 7.156, 16.637], [6.656, 0.055, 19.85], [9.142, 3.974, 20.277], [4.126, 4.108, 22.382], [6.715, 2.36, 23.48], [5.242, 9.356, 22.091], [7.44, 3.552, 16.478], [9.275, 0.559, 20.201], [6.654, 7.934, 19.572], [9.12, 7.56, 20.28], [7.611, 0.516, 15.414], [3.97, 0.619, 20.184], [0.311, 7.605, 23.908], [7.622, 2.368, 19.756], [5.566, 0.608, 23.905], [9.378, 7.603, 22.38], [5.559, 4.108, 23.912], [8.209, 9.287, 19.792], [4.132, 0.61, 22.379], [2.751, 7.604, 23.85], [6.71, 5.857, 23.483], [5.247, 2.36, 22.09], [0.018, 0.635, 18.472], [5.239, 5.859, 22.097], [0.256, 6.392, 17.079], [2.72, 9.355, 21.895], [3.049, 5.939, 19.615], [5.428, 4.778, 13.341], [6.453, 8.564, 15.683], [1.463, 9.352, 23.475], [7.424, 4.223, 13.837], [7.972, 9.355, 21.896], [2.967, 2.336, 19.733], [0.309, 4.103, 23.909], [9.383, 0.604, 22.378], [6.713, 9.356, 23.477], [1.688, 10.129, 18.356], [2.906, 10.19, 15.643], [1.459, 5.852, 23.479], [9.141, 9.589, 17.892], [2.499, 8.766, 17.195], [3.972, 9.285, 13.176], [4.504, 8.904, 17.8], [0.847, 8.14, 16.018], [2.437, 1.741, 16.014], [5.592, 5.574, 15.284], [1.814, 7.097, 18.255], [0.561, 4.507, 16.856], [5.404, 3.788, 17.591], [10.289, 1.432, 11.176], [3.503, 7.637, 15.651], [0.222, 1.181, 13.162], [9.41, 5.769, 18.393], [8.845, 2.137, 16.055], [9.047, 2.273, 18.247], [5.289, 0.009, 14.967], [5.697, 3.145, 12.278], [10.437, 10.076, 14.379], [3.48, 4.257, 13.356], [1.937, 8.456, 13.883], [7.726, 5.4, 15.714], [9.479, 2.653, 14.081], [8.864, 9.131, 15.648]]}, "structure_after_r2SCAN": {"cell_angstrom": [10.5, 10.5, 29.0], "elements": "O Si O O Si O O O O O O O Si Si O O Si Si O O Si O O O O O O Si Si O Si Si O Si Si Si O Si O O O Si Si O O O O O Si Si O O Si Si O O O O O O Si O O O O Si O O O O Si O O O O Hf O O Hf O O O O O O O Hf O O O O O O Hf O O O O Hf O O O Hf Hf O O Hf Hf O O O O O O O O Hf O Hf O Hf Hf O Hf O Hf O Hf O Hf Hf O Hf O O Hf O Hf Hf O O Hf O Hf O O O In O O O Th O O In O In O Th O O O Th In O Th", "tags": "1110101000100111000001001001111110110001010111110001001000010100101100101222221122111122212121221122121111222111111212221222212121112121222112111111111111111111111111", "positions_angstrom": [[5.336, 4.816, 9.797], [1.999, 6.464, 10.861], [1.18, 3.629, 11.904], [10.174, 3.996, 5.087], [4.872, 1.869, 11.306], [6.128, 1.006, 5.565], [5.425, 1.609, 9.821], [4.032, 7.667, 8.188], [0.287, 7.834, 7.403], [8.171, 8.088, 7.753], [6.582, 5.32, 17.402], [9.475, 1.37, 5.478], [5.433, 10.312, 6.459], [3.928, 4.76, 9.244], [9.784, 8.544, 9.74], [8.624, 10.088, 11.526], [9.619, 8.668, 8.153], [2.504, 10.096, 6.721], [2.319, 4.42, 5.466], [2.261, 8.677, 5.919], [0.765, 8.012, 5.859], [7.017, 7.092, 9.842], [1.303, 0.606, 6.348], [10.314, 9.224, 5.248], [8.534, 7.594, 11.966], [5.412, 8.695, 6.142], [7.575, 3.194, 5.389], [2.45, 2.899, 12.565], [4.828, 9.471, 11.885], [3.253, 2.122, 11.359], [6.975, 7.304, 11.435], [8.72, 1.076, 10.828], [10.26, 4.048, 9.636], [4.936, 7.294, 6.884], [8.347, 3.167, 12.793], [0.028, 4.457, 11.169], [6.409, 2.52, 7.691], [6.594, 1.3, 8.753], [6.242, 6.45, 7.331], [9.19, 4.312, 12.041], [8.523, 5.543, 8.311], [9.538, 8.735, 11.318], [10.264, 0.127, 6.132], [8.054, 1.08, 9.361], [0.464, 6.033, 11.174], [2.038, 7.7, 9.829], [6.225, 6.184, 12.287], [6.198, 8.666, 11.804], [9.132, 2.937, 5.796], [0.816, 5.0, 5.719], [6.099, 10.469, 7.942], [2.648, 5.189, 10.071], [6.217, 2.586, 6.066], [9.75, 4.507, 8.185], [2.76, 6.79, 12.232], [9.269, 3.171, 7.4], [0.504, 5.069, 7.317], [4.152, 6.164, 6.008], [0.719, 6.55, 5.155], [4.02, 9.232, 10.481], [3.755, 4.588, 6.238], [7.819, 2.085, 11.718], [2.544, 9.824, 8.313], [3.454, 4.271, 7.802], [0.449, 8.924, 12.081], [7.463, 6.754, 8.324], [1.81, 1.729, 13.583], [5.219, 0.518, 12.113], [3.888, 0.28, 6.318], [4.923, 3.544, 5.74], [3.187, 8.64, 9.215], [9.679, 10.195, 7.595], [1.149, 3.916, 19.116], [2.304, 1.607, 21.46], [10.078, 1.598, 21.654], [3.708, 6.848, 21.95], [2.336, -0.15, 23.411], [7.588, -0.15, 23.411], [10.165, 3.081, 18.217], [8.988, 6.169, 15.32], [10.072, 5.095, 21.659], [7.582, 3.349, 23.426], [0.558, 1.397, 19.119], [3.605, 3.334, 19.786], [2.87, 2.038, 17.468], [4.278, 1.542, 15.337], [8.955, 3.345, 21.95], [2.332, 3.347, 23.42], [-0.103, -0.156, 23.47], [0.076, 1.126, 16.442], [2.295, 5.093, 21.463], [5.819, 1.013, 17.604], [7.545, 5.093, 21.464], [7.599, 5.009, 19.183], [7.555, 1.609, 21.464], [10.078, 8.593, 21.651], [6.37, 3.219, 19.077], [3.618, 6.944, 19.841], [1.046, 1.598, 23.042], [7.585, 6.846, 23.415], [3.907, 5.16, 17.638], [5.143, 6.853, 23.48], [4.661, 8.687, 19.409], [5.033, 6.578, 16.573], [6.307, -0.564, 19.546], [8.844, 3.408, 19.793], [3.708, 3.349, 21.95], [6.297, 1.601, 23.047], [4.824, 8.598, 21.658], [7.122, 2.891, 16.078], [8.86, -0.224, 19.773], [6.176, 7.396, 18.855], [8.643, 6.744, 19.816], [7.284, -0.114, 15.226], [3.594, -0.053, 19.78], [-0.107, 6.846, 23.475], [7.093, 1.321, 19.228], [5.148, -0.151, 23.472], [8.96, 6.844, 21.947], [5.141, 3.349, 23.479], [7.805, 8.481, 19.296], [3.714, -0.149, 21.946], [2.333, 6.846, 23.417], [6.292, 5.098, 23.05], [4.829, 1.602, 21.657], [-0.379, -0.078, 18.104], [4.821, 5.101, 21.664], [0.045, 5.693, 16.61], [2.302, 8.597, 21.462], [2.674, 5.18, 19.237], [5.267, 4.677, 13.109], [6.31, 7.93, 15.688], [1.044, 8.594, 23.042], [7.226, 3.982, 13.614], [7.554, 8.596, 21.463], [2.515, 1.64, 19.37], [-0.11, 3.345, 23.476], [8.965, -0.154, 21.945], [6.295, 8.598, 23.044], [1.273, 9.405, 18.172], [2.492, 9.742, 15.563], [1.041, 5.093, 23.046], [8.815, 8.86, 17.468], [2.138, 8.129, 16.995], [4.017, 9.179, 13.259], [4.16, 8.545, 17.445], [0.682, 7.51, 15.628], [2.073, 1.361, 15.676], [5.37, 5.133, 15.127], [1.473, 6.405, 17.92], [0.45, 3.837, 16.376], [5.047, 3.094, 17.108], [10.274, 1.42, 11.02], [3.375, 7.177, 15.46], [0.058, 0.71, 12.929], [9.142, 4.95, 17.83], [8.552, 1.48, 15.658], [8.601, 1.505, 17.878], [5.053, -0.444, 15.633], [5.508, 3.123, 12.012], [10.065, 9.812, 14.363], [3.361, 3.978, 13.323], [2.002, 8.215, 13.779], [7.517, 4.806, 15.561], [9.263, 2.276, 13.836], [8.527, 8.456, 15.16]]}, "run_times": ["melt and quench of 2 cells with the learned potential PET-MAD, 64 runs (166 atoms): 2,127 to 7,478 s each on 4 vCPUs (AMD EPYC, Intel Xeon).", "r²SCAN relaxation, 128 runs (166 atoms): 109 to 1,569 s each on 16 vCPUs (AMD EPYC, Intel Xeon).", "HSE06 single point, 4 runs (166 atoms): 486 to 1,029 s each on 16 vCPUs (AMD EPYC, Intel Xeon)."]}